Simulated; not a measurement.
{"material": "amorphous Y₇₂Al₁₅Hf₁₃ oxide", "family": "amorphous high-κ oxides", "design": {"base": "Y", "second": "Al", "second_percent": 15, "third": "Hf", "third_percent": 13, "fourth": null, "fourth_percent": 0, "nitrogen": 0}, "nominal_atomic_percent": {"Al": 5.85, "Hf": 5.07, "O": 61.01, "Y": 28.07}, "method": "One cell of this glass, which learned potentials quenched from the melt and DFT then relaxed. One cell's values scatter about the glass's. Springs kept the hot anions from pairing. So fast a quench leaves more disorder than a real glass has, and the composition may really crystallise or unmix. VASP then calculated the cells in r²SCAN+rVV10 at one k-point, without spin. A cell counts as relaxed if no force is over 0.15 eV/Å. A learned potential proposes how the ions follow a strain or a field, and directions in which it slides are pinned. That can leave one cell's modulus a fifth too high. The moduli are Voigt's averages, an upper bound. Neighbours are counted within 1.32 times the cation's usual distance to its three nearest anions, and their means are over the cations. The mean bond length averages each kind of bond's median. The formation energy is from the elements' crystals and molecules, whose runs had their own cutoff and k-meshes, with no correction. The electrons' responses are plain r²SCAN's. The spectrum is of independent electrons on a finer mesh, with the empty bands raised by HSE06's shift. Tauc's line is fitted where α is 30,000 to 200,000 per cm, and no gap is given where it ends well below the cells' lowest transitions. The index is at 633 nm, from ε∞ in a finite field, with that spectrum's dispersion.", "check_against_measurements": {"summary": "Against measurements on dense films and bulk glasses of oxides and oxynitrides, this method's mean error, and its root-mean-square error in a change, were: density 1% low and 5% (45 cases); Young's modulus 18% low and 21% (29 cases); index 1% high and 3% (34 cases); dielectric constant κ 3% low and 37% (76 cases); Tauc gap 13% low and 23% (31 cases, and 1 with no value). Over amorphous materials of all sorts, they were 1% high and 2% for 50 bond lengths, and 1% high and 13% for 53 coordination numbers. No formation energy or thermal conductivity was compared.", "properties": {"density": {"bar": "met", "least_change_taken_as_resolved": "12%"}, "Young's modulus": {"bar": "missed, with an error in a change of 21% (23% among films), against a bar of 11% and 64% for predicting no change", "least_change_taken_as_resolved": "26%"}, "refractive index": {"bar": "missed, with an error in a change of 4.1% among films, against a bar of 3.5% and 19% for predicting no change", "least_change_taken_as_resolved": "7%"}, "dielectric constant κ": {"bar": "missed, with an error in a change of 37% (45% among films), against a bar of 15% and 90% for predicting no change", "least_change_taken_as_resolved": "57%"}, "Tauc gap": {"bar": "missed, with an error in a change of 23%, against a bar of 9% and 39% for predicting no change", "least_change_taken_as_resolved": "26%"}, "mean bond length": {"bar": "missed, with an error in a change of 2.7% among films, against a bar of 2% and 22% for predicting no change", "least_change_taken_as_resolved": "4%"}, "mean coordination number": {"bar": "missed, with an error in a change of 13% (15% among films), against a bar of 10% and 69% for predicting no change", "least_change_taken_as_resolved": "17%"}}}, "atoms_in_the_cell": {"Al": 6, "Hf": 5, "O": 61, "Y": 28}, "density_g_per_cm3": 5.519, "youngs_modulus_gpa": 122.002, "mean_coordination": 6.026, "mean_bond_length_angstrom": 2.21, "formation_energy_ev_per_atom": -3.738, "bulk_modulus_gpa": 107.445, "shear_modulus_gpa": 46.539, "failures": [], "structure_from_the_learned_potential": {"cubic_cell_side_angstrom": 11.079, "positions_angstrom": {"Al": [[5.253, 2.057, 1.112], [5.157, 7.198, 4.07], [8.079, 8.851, 7.224], [0.404, 7.382, 4.285], [7.252, 11.014, 5.186], [0.171, 2.239, 5.989]], "Hf": [[9.663, 4.8, 1.619], [8.315, 6.851, 3.579], [6.261, 2.217, 6.973], [2.76, 9.169, 3.886], [10.223, 1.782, 1.143]], "O": [[8.4, 6.648, 1.444], [4.723, 6.589, 8.236], [0.743, 6.854, 8.425], [9.536, 2.929, 2.837], [6.426, 8.385, 7.028], [8.72, 7.333, 7.886], [6.806, 10.807, 3.553], [11.072, 10.453, 8.205], [4.733, 2.585, 5.616], [8.272, 3.701, 0.57], [0.109, 3.636, 0.826], [8.386, 9.943, 8.523], [10.226, 8.788, 10.764], [0.96, 1.151, 0.89], [7.863, 1.669, 5.203], [10.794, 0.604, 5.5], [1.771, 2.402, 5.314], [0.949, 8.961, 5.082], [7.202, 5.474, 9.593], [10.502, 6.065, 0.17], [9.963, 8.152, 3.557], [4.264, 9.185, 0.425], [7.341, 3.924, 6.847], [7.033, 8.924, 10.924], [9.385, 0.317, 2.258], [7.752, 4.891, 3.11], [4.889, 2.816, 8.349], [2.641, 5.159, 0.157], [3.06, 4.891, 5.495], [2.116, 10.722, 9.94], [8.532, 9.94, 5.818], [0.773, 6.323, 5.615], [5.781, 5.941, 5.205], [5.479, 2.441, 2.847], [5.253, 3.571, 0.242], [10.094, 4.567, 8.745], [8.682, 6.101, 5.431], [5.056, 6.51, 11.042], [2.131, 2.793, 9.768], [1.106, 9.837, 2.63], [6.003, 0.227, 6.346], [9.561, 1.392, 10.382], [7.596, 1.618, 8.433], [2.823, 3.369, 3.036], [3.946, 7.98, 5.297], [2.732, 8.915, 7.748], [10.613, 3.829, 5.579], [6.719, 7.981, 3.535], [2.58, 1.05, 7.663], [3.227, 10.62, 5.285], [10.8, 2.089, 7.661], [2.583, 4.917, 8.267], [3.733, 10.733, 2.785], [4.924, 5.856, 2.676], [3.755, 1.33, 0.592], [5.346, 10.499, 9.017], [1.784, 8.184, 0.3], [1.75, 7.258, 3.105], [10.611, 5.744, 3.175], [6.53, 0.833, 0.891], [4.278, 8.271, 2.876]], "Y": [[8.36, 3.579, 9.422], [0.886, 5.032, 9.822], [3.595, 1.408, 4.074], [1.502, 10.51, 6.658], [3.377, 6.956, 1.301], [10.412, 10.301, 3.86], [1.299, 4.505, 4.281], [0.658, 1.214, 9.451], [3.837, 0.955, 9.427], [4.344, 4.867, 9.672], [8.589, 3.893, 4.897], [2.319, 3.073, 0.893], [2.715, 6.703, 6.962], [7.408, 11.001, 10.063], [6.67, 6.149, 7.209], [2.461, 10.446, 0.962], [8.671, 7.414, 10.267], [9.342, 0.46, 7.378], [4.651, 9.612, 6.788], [7.592, 1.592, 2.78], [5.198, 8.346, 9.799], [5.807, 9.592, 1.963], [6.503, 5.246, 1.054], [11.073, 7.828, 1.42], [10.271, 5.937, 7.095], [3.005, 3.155, 7.071], [0.951, 8.815, 9.419], [4.743, 4.319, 4.163]]}}, "structure_relaxed_by_dft": {"cubic_cell_side_angstrom": 11.079, "positions_angstrom": {"Al": [[5.256, 2.057, 1.12], [5.159, 7.202, 4.07], [8.073, 8.858, 7.226], [0.388, 7.381, 4.289], [7.246, 11.021, 5.193], [0.169, 2.236, 5.962]], "Hf": [[9.66, 4.806, 1.621], [8.309, 6.844, 3.579], [6.265, 2.219, 6.967], [2.76, 9.16, 3.889], [10.223, 1.795, 1.132]], "O": [[8.395, 6.636, 1.45], [4.714, 6.587, 8.233], [0.722, 6.851, 8.437], [9.555, 2.933, 2.835], [6.416, 8.393, 7.048], [8.718, 7.339, 7.883], [6.808, 10.821, 3.555], [11.076, 10.458, 8.216], [4.733, 2.591, 5.62], [8.271, 3.699, 0.576], [0.109, 3.648, 0.806], [8.394, 9.95, 8.518], [10.23, 8.804, 10.767], [0.96, 1.157, 0.88], [7.853, 1.679, 5.215], [10.781, 0.602, 5.487], [1.775, 2.384, 5.303], [0.933, 8.963, 5.08], [7.205, 5.499, 9.606], [10.495, 6.086, 0.176], [9.948, 8.151, 3.557], [4.272, 9.174, 0.42], [7.352, 3.928, 6.865], [7.051, 8.909, 10.933], [9.383, 0.325, 2.242], [7.742, 4.881, 3.111], [4.904, 2.844, 8.347], [2.632, 5.155, 0.155], [3.057, 4.89, 5.499], [2.132, 10.73, 9.937], [8.529, 9.95, 5.825], [0.763, 6.326, 5.621], [5.788, 5.939, 5.199], [5.485, 2.446, 2.85], [5.257, 3.563, 0.239], [10.074, 4.562, 8.758], [8.671, 6.105, 5.431], [5.05, 6.497, 11.043], [2.185, 2.764, 9.755], [1.102, 9.841, 2.628], [5.992, 0.231, 6.347], [9.566, 1.403, 10.362], [7.589, 1.608, 8.431], [2.821, 3.371, 3.035], [3.948, 7.976, 5.296], [2.698, 8.91, 7.731], [10.613, 3.826, 5.574], [6.72, 7.988, 3.533], [2.671, 1.006, 7.643], [3.218, 10.611, 5.277], [10.866, 2.079, 7.648], [2.563, 4.915, 8.268], [3.74, 10.722, 2.789], [4.921, 5.864, 2.679], [3.756, 1.328, 0.616], [5.359, 10.489, 9.031], [1.793, 8.19, 0.297], [1.739, 7.251, 3.115], [10.583, 5.743, 3.191], [6.529, 0.834, 0.889], [4.276, 8.27, 2.873]], "Y": [[8.327, 3.576, 9.42], [0.871, 5.042, 9.826], [3.595, 1.399, 4.08], [1.489, 10.527, 6.645], [3.379, 6.952, 1.296], [10.397, 10.298, 3.851], [1.3, 4.508, 4.278], [0.669, 1.211, 9.46], [3.864, 0.969, 9.444], [4.334, 4.858, 9.667], [8.585, 3.902, 4.901], [2.318, 3.07, 0.892], [2.708, 6.702, 6.955], [7.424, 10.99, 10.075], [6.668, 6.152, 7.209], [2.472, 10.445, 0.96], [8.69, 7.395, 10.272], [9.351, 0.469, 7.386], [4.631, 9.63, 6.813], [7.599, 1.599, 2.775], [5.23, 8.33, 9.802], [5.801, 9.602, 1.96], [6.498, 5.243, 1.058], [0.002, 7.852, 1.418], [10.263, 5.931, 7.1], [2.998, 3.139, 7.08], [0.963, 8.815, 9.409], [4.74, 4.316, 4.155]]}}, "run_times": ["melt and quench on the learned potential PET-MAD-S 1.6 (with VASP's single points, to correct its pressure), 6 runs (100 atoms): 7,489 to 11,752 s each on 4 vCPUs (AMD EPYC).", "r²SCAN+rVV10 relaxation in VASP, 6 runs (100 atoms): 315 to 919 s each on 16 vCPUs (AMD EPYC, Intel Xeon).", "r²SCAN response to a field in VASP, 4 runs (100 atoms): 1,059 to 1,714 s each on 16 vCPUs (AMD EPYC, Intel Xeon).", "r²SCAN+rVV10 force constants in VASP, 4 runs (100 atoms): 567 to 817 s each on 16 vCPUs (AMD EPYC).", "r²SCAN+rVV10 elastic constants in VASP, 6 runs (100 atoms): 788 to 1,195 s each on 16 vCPUs (AMD EPYC, Intel Xeon).", "HSE06 levels in VASP, 4 runs (100 atoms): 265 to 372 s each on 16 vCPUs (AMD EPYC, Intel Xeon).", "r²SCAN optical spectrum in VASP, 4 runs (100 atoms): 587 to 927 s each on 16 vCPUs (AMD EPYC, Intel Xeon)."]}